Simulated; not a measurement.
{"formula": "Cs2Ce2NpS6", "space_group": "C2/m", "property": "magnetic ground state among collinear orders", "method": {"name": "r²SCAN+rVV10", "program": "dft", "known_error": "On compounds of Ce, Yb and the actinides in our tests, it told rightly whether a magnet has a net moment or is an antiferromagnet in 29 of 41, and gave moments to 30 of 43 that have no magnetic order."}, "notes": ["The moments are spins alone, and a site's is that within a sphere whose radius is about 0.4 of its atom's shortest bond.", "A label such as S1 counts that element's sites, in the structure's order.", "The values with spin–orbit coupling rest on a further run, with no atom moved and the spins started along c. All the others leave it out. A small change in Ce's spin doesn't show that the coupling matters little.", "r²SCAN leaves the 4f electron of trivalent Ce at the Fermi level, which can make an insulator a metal. A partly filled 4f shell has several states in r²SCAN, and a calculation can end in one that is up to 0.1 eV per atom above the lowest.", "A partly filled 5f shell has several states in r²SCAN, and a calculation can end in one that is up to 0.1 eV per atom above the lowest, with another gap and another ranking of the magnetic orders.", "The moments on neptunium are the spins alone, without the orbital moment, which opposes the spin and is usually as large or larger. The real moments on neptunium, and their order, may be quite different, or they may vanish.", "r²SCAN puts the filled 5f levels of neptunium too high and the empty ones too low, so the real gap may be much wider than r²SCAN's.", "The moment on Ce is the spin alone, without the orbital moment, which opposes the spin and is usually larger."], "caution": "Some of these results are doubtful; see the notes after them.", "values": {"magnetic_order": "ferromagnetic", "kind_of_order_is_decided_in_this_method": false, "net_moment_μB_per_formula_unit": 5.0, "magnetisation_T": 0.16, "site_moments_μB": {"Ce": 0.95, "Np": 3.0, "S1": -0.04, "S2": -0.04}, "with_spin_orbit": {"sizes_of_spin_moments_μB": {"Ce": 0.93, "Np": 2.85}, "net_spin_moment_μB_per_formula_unit": 4.85}, "without_it_on_the_same_k_points": {"sizes_of_spin_moments_μB": {"Ce": 0.95, "Np": 3.0}, "net_spin_moment_μB_per_formula_unit": 5.0}, "list_of_orders": [{"order": "parallel spins", "energy_meV_per_magnetic_atom": 0}, {"order": "spins opposed in none of the Np–Np pairs at 7.19 Å, none of the Ce–Np pairs at 4.16 Å and all at 8.47 Å", "energy_meV_per_magnetic_atom": 0.1}, {"order": "spins opposed in half of the Np–Np pairs at 7.19 Å, 1/3 of the Ce–Np pairs at 4.16 Å and none at 8.47 Å", "energy_meV_per_magnetic_atom": 3.3}, {"order": "spins opposed in all of the Np–Np pairs at 7.19 Å, 1/3 of the Ce–Np pairs at 4.16 Å and none at 8.47 Å", "energy_meV_per_magnetic_atom": 3.5}, {"order": "Ce opposed to Np (spins opposed in none of the Np–Np pairs at 7.19 Å, all of the Ce–Np pairs at 4.16 Å and all at 8.47 Å)", "energy_meV_per_magnetic_atom": 10.8}]}, "structure": {"cell": {"a": 7.218, "b": 12.432, "c": 8.489, "beta": 106.76}, "sites": [["Cs", "4g", 0, 0.1704, 0], ["Ce", "4h", 0, 0.3341, 0.5], ["Np", "2c", 0, 0, 0.5], ["S", "4i", 0.2557, 0, 0.3197], ["S", "8j", 0.2203, 0.1607, 0.6798]], "relaxed_in": "r²SCAN+rVV10", "starting_structure": "a calculated one from the Alexandria database"}, "ground_state": {"method": "r²SCAN+rVV10", "program": "dft", "energy_above_hull_meV_per_atom": 10}, "notes_on_the_results": {"notes": ["By their coarse meshes of k-points, the list's energies can be several meV off.", "The magnetic order is undecided, since the lowest states are too close to rank with confidence. One of them has opposed spins and no net moment, and the values are for another.", "This is the lowest state found from 12 collinear starts. The list's distances and energies, per Ce or Np atom, are from rougher runs with fewer k-points, on the structure relaxed from parallel spins. With the full k-points, and relaxed only where that promised a gain, the best other state lies within 0.1 meV per Ce or Np atom of it. The list leaves out further states, from +3.5 up."]}}